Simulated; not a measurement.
{"formula": "KH3Se2O8", "space_group": "P2_1/c", "property": "point defect", "of": {"defect": "N on O's site", "site": ["O", "4e", 0.1933, 0.4964, 0.4625]}, "method": {"name": "r²SCAN supercell at one k-point, searched from several starting structures in PBEsol, corrected for its size, and set against HSE06's band edges", "program": "VASP 6.6.1, with our DFT code for the band edges and the permittivity, and pydefect 0.10.1 for the correction", "known_error": "Twenty-four acceptors' levels were 0.26 eV from measured ones on average, and mostly too deep; formation energies were 0.5 eV off for Schottky and Frenkel pairs, nearly all in halides, and a like calculation of neutral oxygen vacancies was 0.8 eV off."}, "notes": ["Only the nearest neighbours are listed, so longer bonds may be left out.", "The remaining notes are on the crystal's structure and ground state.", "The gap in r²SCAN is typically 20 to 30% too narrow, by our tests."], "caution": "Some of these results are doubtful; see the notes after them.", "values": {"stable_charges": null, "transition_levels": null, "formation_energy_with_fermi_level_at_valence_band_top_eV": null, "formation_energy_with_fermi_level_in_mid_gap_eV": null}, "structure": {"cell": {"a": 7.87, "b": 11.998, "c": 8.688, "beta": 111.07}, "sites": [["K", "4e", 0.1343, 0.2473, 0.0471], ["H", "4e", 0.2288, 0.5744, 0.4996], ["H", "4e", 0.2602, 0.6254, 0.8465], ["H", "4e", 0.3504, 0.571, 0.2029], ["Se", "4e", 0.0564, 0.4996, 0.2549], ["Se", "4e", 0.4315, 0.7163, 0.0763], ["O", "4e", 0.0485, 0.62, 0.7645], ["O", "4e", 0.0697, 0.1095, 0.278], ["O", "4e", 0.192, 0.0041, 0.649], ["O", "4e", 0.1933, 0.4964, 0.4625], ["O", "4e", 0.2497, 0.7098, 0.5442], ["O", "4e", 0.3782, 0.2206, 0.8802], ["O", "4e", 0.3975, 0.6345, 0.9066], ["O", "4e", 0.46, 0.626, 0.2347]], "relaxed_in": "r²SCAN", "starting_structure": "a measured one from the Crystallography Open Database"}, "ground_state": {"method": "r²SCAN", "program": "our DFT code", "energy_above_hull_meV_per_atom": 2, "magnetic_order": "none"}, "notes_on_the_results": {"notes": ["Charges from +3 to −1 were calculated, in a supercell of 112 atoms whose images lie 9.4 Å apart. There, at one mean-value k-point, away from Γ, VASP relaxed 17 defect structures with PBEsol, and then, with r²SCAN, the best at each charge that the defect held. A relaxation stops, often at its first step in the second functional, once it is predicted to gain under 4 meV more in the first or 8 meV in the second, and that gain is counted. One that runs out of steps may have up to 50 meV left. The size correction (after Kumagai and Oba) uses a static permittivity of 4.6 to 5.8 by axis. Of three sites it is on the one that is lowest at a charge of −1, by 0.09 and 0.80 eV in PBEsol. Its other charges were started only there, and on another site its levels may differ. Of the eight sites that O has, only three were calculated.", "The band edges are HSE06's, by our DFT code, 5.8 eV apart. Aligned by the mean electrostatic potential, HSE06's valence-band top lies 0.84 eV below r²SCAN's, and its conduction-band bottom 0.51 eV above r²SCAN's, whose gap is 4.48 eV with the supercell's settings. Unless it is said below, a deep level stays put while those edges move, so its depth changes by that edge's shift.", "The defect's levels aren't settled, since at a charge of +3, +2, +1 and 0 a run didn't finish or didn't settle.", "The study goes on without counting those runs of the defect, so none of the numbers below is settled. That leaves no calculated state at a charge of +3 and +2, though one there may be stable. It may lie far lower, so any formation energy below may be far too high, and any charge beyond those that were calculated is a guess. As the Fermi level rises through the gap, the defect's charge goes from +1 to 0, then −1. (+1/0) lies 0.65 eV above the valence-band top and 5.18 eV below the conduction-band bottom. (0/−1) lies 2.93 eV above the valence-band top and 2.89 eV below the conduction-band bottom. A missing state could only deepen the acceptor level.", "At a charge of −1, it has 1 H at 1.03 Å, where O had 1 H at 1.00 Å, and lies 0.8 Å off the site, and one O atom has moved 2.1 Å off its site. At a charge of 0, with one unpaired electron and 89% of the atoms' spin on one O and one N, it has 1 H at 1.05 Å, where O had 1 H at 1.00 Å, and lies 1.2 Å off the site, and one O atom has moved 1.5 Å off its site. At a charge of +1, it has 1 H at 1.06 Å, where O had 1 H at 1.00 Å, and lies 0.3 Å off the site, and one O atom has moved 1.1 Å towards the defect's site.", "Formation energy, not settled: 4.73 eV with the Fermi level in mid-gap (4.09 eV at the valence-band top and 1.84 eV at the conduction-band bottom), with chemical potentials, counted from the elements at 0 K, of −1.03 eV for N and 0.00 eV for O, in equilibrium with N₂ gas at 1000 K and 1 bar. By these energies the crystal can't form from H₂ and O₂ at 1000 K and 1 bar (−0.71 eV for H and −1.10 eV for O), so the growth that needs the least of those gases is taken, whether or not it is the best.", "At a charge of −1 the defect can capture a hole from the valence-band top, which frees 2.93 eV. Its luminescence isn't settled, since its levels aren't, so these numbers are only for information. The atoms then move, by 7.9 amu^½ Å in mass-weighted distance, and give 1.54 eV to phonons, so the emission peaks at 1.39 eV. Of that relaxation, 0.34 eV is the correction for the cell's size, mostly for the ions' polarisation beyond it. The motion and its forces are only those within the cell. By the forces that set off that motion, the phonons' mean energy is 80 meV, and so the Huang–Rhys factor is 19. That makes the band 0.82 eV wide at half its height in the cold, and 0.86 eV at 300 K. The two states' parabolas cross 0.31 eV up, which is the classical barrier to capture without light. Any error in HSE06's gap passes into these energies.", "At a charge of +3, +2, +1 and 0 at least one starting structure didn't settle, or rearranged the whole cell, and is left out."]}, "run_times": {"this_property": ["Our DFT code, r²SCAN single point (56 atoms, 12 k-points): 16 s on 16 vCPUs (Intel Xeon).", "Our DFT code, HSE06 single point with band energies (56 atoms, 8 k-points, bands at 1 k-point): 4.1 min on 32 vCPUs (Intel Xeon).", "Our DFT code, r²SCAN single point with band energies (56 atoms, 24 k-points, bands at 4 k-points): 23 s on 16 vCPUs (Intel Xeon).", "Our DFT code, r²SCAN DFPT Γ-point phonons, permittivity and Born charges with their ground state (56 atoms, 12 k-points, further k-points of its own for the field's response): 4.4 min on 16 vCPUs (Intel Xeon).", "pydefect, finite-size charge corrections, 12 runs: 2 to 3 s each on 4 vCPUs, summing to 30 s.", "Its runs, timed or not, include those on the perfect crystal, and any on an element, but not those behind its hull of competing phases."]}}